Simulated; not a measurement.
{"property": "capture of carriers at a defect's level", "host": "anatase TiO₂", "formula": "TiO2", "space_group": "I4_1/amd", "defect": "Mn on a site of Ti", "symbol": "Mn_Ti", "level": "(-1/-2)", "series": ["Capture at the levels of Mn_Ti in anatase TiO₂", "Capture at the (-1/-2) level of Mn_Ti in anatase TiO₂, alone and with a neighbouring defect", "Capture at the (-1/-2) level of defects on a site of Ti in anatase TiO₂", "Capture at the (-1/-2) level of Mn on a cation's site, in several hosts"], "method": "Every value is calculated by DFT, and not measured, in our plane-wave PAW DFT code. Each is under its method's name: the screened hybrid HSE06; DD-r²SCAN, which is r²SCAN with a share of 1/ε∞ = 0.166 of unscreened exact exchange; the middle-range hybrid HISS; or plain r²SCAN, whose gap is too narrow. The cell has 162 sites, on r²SCAN's lattice, with one mean-value k-point and smooth cutoffs centred on 510 eV (HSE06 and HISS) and 540 eV (DD-r²SCAN and r²SCAN). Each charge's start came from a search of many sites, shapes and spins in r²SCAN and HSE06. HSE06 relaxed those starts. To find two states that a downhill path joins, one charge's structure is then given the other charge and relaxed. Each method relaxed both states at those spins, and followed each along the line through the minima, with closed shells kept unpolarised. Lower electronic states were searched for at both minima's structures, and not at the other points. The points take a looser SCF tolerance than the default, which moved a test's energy by under 0.2 meV. Where the carrier leaves its orbital on the defect, the difference of the two curves is extended as a straight line. Levels have Kumagai and Oba's correction (Phys. Rev. B 89, 195205), and count from that method's own band edges. The ions beyond the cell are added, as a second vibration that a point charge displaces, to the relaxation energies, Huang–Rhys factors, light, barriers and cross-sections. Cross-sections follow Alkauskas, Yan and Van de Walle (Phys. Rev. B 90, 075202), on each method's anharmonic curves. All take HSE06's electron–phonon coupling with the bands within 26 meV of the edge, uncorrected for the cell's charge, and a point charge's Sommerfeld factor at HSE06's harmonic mean mass. That analysis is by our own code. There is no spin–orbit coupling, dispersion term, vibrational entropy or narrowing of the gap by vibrations.", "lab_check": {"result": "This kind missed most of the marks that were set before it was compared with measurements. Only its levels passed. The figures are HSE06's, mostly for Si, Ge and GaN, and no gate oxide or silicon nitride was checked.", "levels": "Passed in HSE06 and DD-r²SCAN, and missed in the other two. 55 of 57 were found, and missed by 0.13 eV on average (10% of the gap), and by up to 0.67. DD-r²SCAN's missed by 0.13, HISS's by 0.18 and r²SCAN's by 0.28. Differences within a host missed by 0.14 eV, which is 90% of their mean size, though those over 0.2 eV had the right sign in 93% of pairs. The only three in oxides (Ga₂O₃ and ZnO) were all about 0.4 eV too shallow (34 to 71% of their depth). HSE06's gaps of GaN and AlN are 8% too narrow, and the other hybrids' 5 to 16% too wide. Oxides' gaps may be further off.", "relaxation_energies": "Missed. 20 were too large by 0.17 eV on average (53% of the measured mean), as an offset and not a factor, and the other hybrids' were larger still. In GaN about 0.07 eV of that comes from how the measured ones are defined. Changes within a host were good to 28%, and those over 0.1 eV had the right sign in 96% of pairs. Ten phonon energies were 37% too low, largely as they leave out the ions beyond the cell.", "light": "Missed. All 16 energies were too low, by 0.45 eV on average (17%; DD-r²SCAN's missed by 12% and HISS's by 11%) and by up to 1.3 in ZnO, though changes over 0.2 eV within a host all had the right sign. Ten widths in GaN were within 11% on average, but their order was unreliable.", "cross_sections": "Missed badly. 30 of 44 got a value. The 16 that release under three times their relaxation energy were off by a median factor of 10, and by up to 10⁵. The other 14 were off by a median factor of about 6,000, and by up to 10¹⁰ or more, nearly all too low, as were all 7 at attractive centres.", "barriers": "Missed. The cross-sections' own had a value for only 11, which missed by 0.02 eV on average, or as much as their size. Of the 16 classical barriers on the curves, 8 were under 0.1 eV, and the rest were 0.12 to 2.3 eV. So a high barrier or a small cross-section here doesn't show that the real capture is slow."}, "known_error": "A random sample, of 69 levels of 25 defects, was repeated in HSE06 in a cell about twice as large, at one k-point. In gaps over 2 eV the levels moved by 0.3% of the gap on average, the relaxation energies by 1.5% of their mean and the barriers by 5% of theirs. In narrower gaps those were 1.3%, 7% and 27%, the last mostly in a few cases. Cross-sections typically moved under twofold, but at worst by over 10⁵ (in Ge). By the later, fuller set of those repeats, about one in nine distances between the minima, and one in seven Huang–Rhys factors, moved by 10% or more. Searching 26 crossings in all coordinates changed their barriers by about 20% of their mean, and lowered 5 by over 0.1 eV. In a small cell, VASP's HSE06 repeated 172 sums of the two relaxation energies to 0.3% of their mean in the wider gaps, and to 0.5% in the narrower. In one more it ended in another electronic state, and was 55% higher. A barrier that rests on an extended curve is rough. Searching 47 defects again, with three times the random moves, found a state that was over 0.1 eV lower at 5 of their 154 stable charges (3%), all in oxides.", "definitions": "Q is the mass-weighted distance along the straight line from the higher charge's minimum (x = 0) to the lower's (x = 1). A charge's relaxation energy is its energy at the other's structure above its own minimum. Its phonon energy is from the cell's curvature along Q about that minimum, and its Huang–Rhys factor counts the phonons in its relaxation. A barrier on the curves is the least classical energy at which the two states meet, with the carrier at its band's edge. Tunnelling or a crossing off the line can make a real activation energy far lower, and a repulsive centre's field adds to it. Marcus's is (released − λ)²/4λ, for the mean relaxation energy λ, where the two are within twofold. A capture is inverted if it releases more than the final charge's relaxation energy. Light's energies are vertical ones, between the level and that band's edge. They're given where they lie in the gap and both charges keep the carrier on the defect, and don't show that it glows. A width is at half height, for a Gaussian. It takes one vibration along the line for all those in the cell, and so is narrower than they would give wherever soft and stiff ones both take part. A cross-section is for direct capture by many phonons alone, into one final structure, and is the coefficient over √(3kT/m), with the density-of-states mass. It leaves out capture through excited or hydrogen-like states, other vibrations, Auger capture and light, so a real one can be far larger. The carrier is taken to be in its band, though many oxides trap holes by themselves. A host's atom between the sites, with an empty site beside it, has sometimes just swung aside by about 1 Å, with its bonds whole. A small v is a vacancy.", "notes_with_values_in_HSE06_unless_they_name_another_method": ["In this host HSE06 traps a hole with no defect, about 0.51 eV from its band's edge. So a defect binds one only by as much as its level is deeper than that.", "Some of these results are doubtful; see the notes after them."], "band_gap_eV": {"HSE06": 3.68, "DD-r²SCAN": 3.97, "HISS": 4.47, "r²SCAN": 2.52}, "level_above_valence_band_eV": {"HSE06": 3.12, "DD-r²SCAN": 3.26, "HISS": 3.55, "r²SCAN": 2.64}, "distance_between_the_minima_u½Å": {"HSE06": 2.4, "DD-r²SCAN": 2.36, "HISS": 2.41, "r²SCAN": 2.19}, "longest_move_of_an_atom_Å": {"HSE06": 0.31, "DD-r²SCAN": 0.28, "HISS": 0.31, "r²SCAN": 0.26}, "part_of_each_relaxation_energy_from_ions_beyond_the_cell_eV": 0.24, "states": [{"charge": -1, "net_spin_μB": 4, "structure_in_HSE06": "One Mn lies on a 6-fold site of Ti, with 6 O at 1.89 to 2.06 Å.", "relaxation_energy_eV": {"HSE06": 1.25, "DD-r²SCAN": 1.45, "HISS": 1.42, "r²SCAN": 0.91}, "phonon_energy_meV": {"HSE06": 50, "DD-r²SCAN": 50, "HISS": 53, "r²SCAN": 47}, "Huang_Rhys_factor": {"HSE06": 23.0, "DD-r²SCAN": 26.0, "HISS": 25.0, "r²SCAN": 17.0}}, {"charge": -2, "net_spin_μB": 5, "structure_in_HSE06": "One Mn lies on a 6-fold site of Ti, with 6 O at 2.05 to 2.19 Å.", "relaxation_is_a_rough_one_from_an_extended_curve_in": "HSE06, DD-r²SCAN and r²SCAN", "relaxation_energy_eV": {"HSE06": 1.29, "DD-r²SCAN": 1.24, "HISS": 1.49, "r²SCAN": 0.81}, "phonon_energy_meV": {"HSE06": 36, "DD-r²SCAN": 36, "HISS": 39, "r²SCAN": 31}, "Huang_Rhys_factor": {"HSE06": 31.0, "DD-r²SCAN": 30.0, "HISS": 34.0, "r²SCAN": 21.0}}], "electron_capture": {"reaction": "Mn_Ti(-1) + e⁻ → Mn_Ti(-2)", "centre": "repulsive", "energy_released_eV": {"HSE06": 0.55, "DD-r²SCAN": 0.71, "HISS": 0.92, "r²SCAN": -0.12}, "barrier_rests_on_an_extended_curve_in": "DD-r²SCAN and r²SCAN", "barrier_on_the_curves_eV": {"DD-r²SCAN": 0.07, "HISS": 0.07}, "Marcus's_barrier_eV": {"HSE06": 0.1, "DD-r²SCAN": 0.08, "HISS": 0.05, "r²SCAN": 0.28}, "absorbed_light_that_frees_the_carrier_eV": {"HSE06": 1.8, "DD-r²SCAN": 2.16, "HISS": 2.34, "r²SCAN": 0.79}, "no_cross_section": "No usable electron–phonon coupling was obtained."}, "hole_capture": {"reaction": "Mn_Ti(-2) + h⁺ → Mn_Ti(-1)", "centre": "attractive", "energy_released_eV": {"HSE06": 3.12, "DD-r²SCAN": 3.26, "HISS": 3.55, "r²SCAN": 2.64}, "barrier_rests_on_an_extended_curve_in": "HSE06, DD-r²SCAN, HISS and r²SCAN", "barrier_on_the_curves_eV": {"HISS": "0.4 to 0.6, by where the extension begins"}, "Marcus's_barrier_eV": {"HSE06": 0.68, "DD-r²SCAN": 0.68, "HISS": 0.75, "r²SCAN": 0.92}, "emitted_light_eV": {"HSE06": 1.88, "DD-r²SCAN": 1.81, "HISS": 2.12, "r²SCAN": 1.73}, "its_width_at_0_K_eV": {"DD-r²SCAN": 0.61}, "no_cross_section": "No usable electron–phonon coupling was obtained."}, "agreement_between_methods": {"the_level_lies": {"in the gap's upper half": "HSE06, DD-r²SCAN and HISS", "outside the gap": "r²SCAN"}, "the_lower_barrier_on_the_curves_is": {"the electron's": "HSE06, DD-r²SCAN and r²SCAN"}, "the_electron's_capture_is": {"not inverted": "HSE06, DD-r²SCAN, HISS and r²SCAN"}, "the_hole's_capture_is": {"inverted": "HSE06, DD-r²SCAN, HISS and r²SCAN"}, "range_of_λ_among_the_hybrids_as_percent_of_its_mean": 14}, "atoms_in_HSE06": {"orbital_that_takes_the_carrier": "By Löwdin's projections at x = 0.5 and one k-point, which can make like atoms differ, it has 55% on Mn1 (mostly d), 11% on O1 (mostly p) and 8% on O2 (mostly p), and 1% on the half of the atoms that is furthest from the defect.", "bonds_and_near_distances_that_change_most_Å_from_-1_to_-2": ["O1–Mn1 1.886 → 2.190", "O2–Mn1 1.927 → 2.191", "Ti1–O1 1.948 → 1.856", "Ti1–O8 1.932 → 2.021", "O2–Ti3 1.944 → 1.857", "Ti2–O7 1.932 → 2.016"], "columns": "atom | place at x = 0, in Å from the defect's middle | move to x = 1, in Å | moments at x = 0 and 1, in μB | Bader charges likewise", "nearest_atoms": ["Mn1 | 0.00 0.00 0.00 | 0.00 0.00 0.04 | 3.61 4.43 | 1.93 1.59", "O1 | 0.00 0.00 -1.89 | 0.00 0.00 -0.26 | 0.01 0.05 | -1.20 -1.21", "O2 | 0.00 0.00 1.93 | 0.00 0.00 0.31 | 0.02 0.05 | -1.21 -1.21", "O3 | 0.00 -1.95 -0.38 | 0.00 -0.04 -0.08 | 0.04 0.04 | -1.20 -1.21", "O4 | 0.00 1.95 -0.38 | 0.00 0.04 -0.08 | 0.04 0.04 | -1.20 -1.21", "O5 | -2.00 0.00 0.47 | 0.01 0.00 0.07 | 0.05 0.04 | -1.19 -1.21", "O6 | 2.00 0.00 0.48 | -0.01 0.00 0.07 | 0.05 0.04 | -1.19 -1.21", "Ti1 | 0.00 -1.90 -2.31 | 0.00 0.06 -0.05 | 0.02 0.02 | 2.45 2.44", "Ti2 | 0.00 1.90 -2.31 | 0.01 -0.05 -0.05 | 0.02 0.02 | 2.45 2.44", "Ti3 | 1.89 0.00 2.38 | -0.04 0.00 0.07 | 0.01 0.02 | 2.45 2.44", "O7 | 0.00 3.80 -1.95 | 0.01 0.04 -0.04 | 0.00 0.00 | -1.23 -1.22", "O8 | 0.01 -3.80 -1.95 | -0.01 -0.03 -0.03 | 0.00 0.00 | -1.23 -1.22"]}, "curves_in_HSE06": {"columns": "x | Q in u½Å | the cell's energy in eV above its own minimum, of Mn_Ti(-1) | of Mn_Ti(-2). Brackets mark a point that the curve leaves out, as one charge's electrons are changing their state there or before it, and a dash one that wasn't obtained.", "points": ["-1.01 | -2.42 | 2.646 | (3.427)", "-0.78 | -1.88 | 1.440 | (2.229)", "-0.55 | -1.31 | 0.636 | (1.434)", "-0.31 | -0.74 | 0.181 | (0.989)", "0.00 | 0.00 | 0.000 | (0.819)", "0.25 | 0.60 | 0.098 | 0.563", "0.50 | 1.20 | 0.358 | 0.243", "0.75 | 1.80 | (0.730) | 0.059", "1.00 | 2.40 | (1.003) | 0.000", "1.38 | 3.32 | (1.554) | 0.126", "1.84 | 4.43 | (2.479) | 0.576", "2.34 | 5.63 | (3.741) | 1.375", "2.90 | 6.96 | (5.376) | 2.579"]}, "host_crystal": {"primitive_cell_Å": ["-3.7775 0.0000 0.0000", "0.0000 -3.7775 0.0000", "1.8888 1.8888 4.7904"], "supercell_matrix": [[2, -1, 2], [1, -2, -2], [4, 1, 1]], "nearest_image_Å": 12.8, "means_over_directions_in_r²SCAN": {"optical_permittivity": 6.02, "static_permittivity": 47.8, "mean_longitudinal_optical_phonon_meV": 100}, "masses_of_one_band_and_valley_in_HSE06": {"electron": {"density_of_states": 0.86, "harmonic_mean": 0.61}, "hole": {"density_of_states": 1.5, "harmonic_mean": 1.4}}}, "notes_on_the_results": {"notes_with_values_in_HSE06_unless_they_name_another_method": ["At the other charge's structure Mn_Ti(-1) has a lower electronic state than the one whose values are given: by 0.24 eV in DD-r²SCAN (net spin 4 μB).", "In HSE06, HISS and r²SCAN the carrier changes its orbital on the defect between the minima. The curves keep to one orbital, so barriers beyond that change are less sure.", "In r²SCAN the level lies outside the gap, so one of the two charges would give up its carrier to a band."]}, "run_times": ["HSE06 relaxation and search for lower electronic states in our DFT code, 3 runs (162 atoms): 36 to 76 s each on one H100.", "HSE06 in our DFT code: both charges' relaxations, the points of both curves, and the searches for lower electronic states (162 atoms): 293 s on one H100.", "HSE06 relaxation of the perfect supercell, and band edges in the primitive cell, in our DFT code (162 atoms): 15 s on one H100.", "HSE06 electron–phonon couplings with the band edges in our DFT code (162 atoms): 115 s on one H100.", "DD-r²SCAN in our DFT code: both charges' relaxations, the points of both curves, and the searches for lower electronic states (162 atoms): 356 s on one H100.", "DD-r²SCAN relaxation of the perfect supercell, and band edges in the primitive cell, in our DFT code (162 atoms): 18 s on one H100.", "HISS in our DFT code: both charges' relaxations, the points of both curves, and the searches for lower electronic states (162 atoms): 514 s on one H100.", "HISS relaxation of the perfect supercell, and band edges in the primitive cell, in our DFT code (162 atoms): 43 s on one H100.", "r²SCAN in our DFT code: both charges' relaxations, the points of both curves, and the searches for lower electronic states (162 atoms): 1,625 s on 32 vCPUs (AMD EPYC 9755).", "r²SCAN relaxation of the perfect supercell, and band edges in the primitive cell, in our DFT code (162 atoms): 27 s on 32 vCPUs (AMD EPYC 9755)."]}